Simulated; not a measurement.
{"formula": "Na4OBr2", "space_group": "I4/mmm", "property": "lattice thermal conductivity", "of": {"temperature_K": 600}, "method": {"name": "the phonons' Boltzmann equation with three-phonon, four-phonon and isotope scattering, and wave-like tunnelling between branches, on forces from r²SCAN", "program": "The DFT code, phono3py 4.13 and FourPhonon 1.3, with our own scripts for the force constants", "known_error": "In our tests near 300 K, some in PBEsol, crystals that were too anharmonic for this method or had imaginary modes came out at 0.3 to 4 times the measured value."}, "notes": ["An element's sites are numbered in the order in which the structure lists them.", "Wavevectors q are in the reciprocal axes of the conventional cell.", "The remaining notes are on the crystal's structure and ground state.", "The gap in r²SCAN is typically 20 to 30% too narrow, by our tests."], "caution": "Some of these results are doubtful; see the notes after them.", "values": {"conductivity_W_per_m_K": null}, "structure": {"cell": {"a": 4.484, "c": 14.853}, "sites": [["Na", "4c", 0, 0.5, 0], ["Na", "4e", 0, 0, 0.1521], ["O", "2a", 0, 0, 0], ["Br", "4e", 0, 0, 0.3495]], "relaxed_in": "r²SCAN", "starting_structure": "a measured one from the Crystallography Open Database"}, "ground_state": {"method": "r²SCAN", "program": "dft", "energy_above_hull_meV_per_atom": 1, "magnetic_order": "none"}, "notes_on_the_results": {"notes": ["The conductivity isn't settled, since in displacements as large as thermal motion's at 600 K the cubic forces are 34.8% of the harmonic ones, and we trust force constants of the lattice at rest only up to 30%. The fitted force constants give no imaginary phonon.", "Its phonons' widths are on average 27.2% of their frequencies, counting none as over 100%, where we trust this perturbation theory only up to 8%. Without four-phonon scattering, whose calculated rates are unsure once they are so high, the mean width would be 8.3%. The solution itself came to 0.67 W/(m K), as a mean over directions. That and the figures below may be far off, and count as no values. In our tests, crystals that were too anharmonic mostly came out at 0.4 to 0.9 times their measured conductivities, but CuI at 4 times. The force constants were fitted to the forces in 98 randomly displaced supercells, with Born charges found by perturbation theory with r²SCAN.", "By direction, the solution came to 0.75 W/(m K) in the plane of a and b, and 0.51 along c.", "The heat capacity is 1.90 MJ/(m³ K). In displacements as large as classical thermal motion's, the cubic forces are 35% of the harmonic ones. The strongest bonds set that figure, which says little of a loosely held atom. Over all the modes, most of which carry little heat, the phonons' widths are on average 27.2% of their frequencies, and would be 8.3% without four-phonon scattering. Four-phonon collisions make 38% of the scattering of those that carry the heat.", "Half of the heat is carried by phonons below 72 cm⁻¹, and nine tenths below 287, in a spectrum that reaches 447 and whose widest gap runs from 333 to 365. Half is carried by free paths of over 1.2 nm, in modes that hold 3.3% of the heat capacity. Half is carried by phonons that are faster than 2.2 km/s, and half by those that live longer than 0.54 ps. These medians follow whichever modes still carry the heat, so more scattering can raise them.", "By frequency, in steps of 50 cm⁻¹ from zero, the shares of the heat are 43, 10, 6, 8, 15, 11, 2 and 3%, with 2% above 400. By branch, counted from the lowest at each wavevector, the first 6 carry 19, 15, 15, 1, 1 and 0%, and the other 15 together 48%.", "These are the 8 modes with the largest shares of the heat on this mesh of 1,690 wavevectors, each with its number of equivalent wavevectors, its frequency, speed and lifetime, and their joint share: branch 3 at q = (1/13, 0, 1/5), ×8, 29 cm⁻¹, 3.8 km/s, 5.0 ps, 3.4%; branch 1 at q = (1/13, 0, 0), ×4, 12 cm⁻¹, 2.1 km/s, 19 ps, 2.6%; branch 3 at q = (1/13, 0, 0), ×4, 25 cm⁻¹, 4.1 km/s, 4.8 ps, 2.4%; branch 1 at q = (0, 0, 1/5), ×2, 9 cm⁻¹, 2.0 km/s, 37 ps, 1.6%; branch 2 at q = (0, 0, 1/5), ×2, 9 cm⁻¹, 2.0 km/s, 37 ps, 1.6%; branch 3 at q = (0, 0, 1/5), ×2, 19 cm⁻¹, 4.3 km/s, 7.6 ps, 1.4%; branch 2 at q = (1/13, 0, 1/5), ×8, 19 cm⁻¹, 2.6 km/s, 4.3 ps, 1.3%; branch 3 at q = (1/13, 0, 2/5), ×8, 42 cm⁻¹, 3.6 km/s, 2.5 ps, 1.2%. The modes nearest Γ also stand for the longer waves that the mesh misses, so their shares, and those of the lowest frequencies, depend on the mesh. The four-phonon rates are sampled at random, so the lifetime and share of a mode that is scattered mostly that way can be far off.", "It would be 69% higher without four-phonon scattering, the same with one isotope of each element, and 2% lower by relaxation times, which treat every collision as resisting the flow. Tunnelling between modes gives 33% of it, or 0.22 W/(m K), which is left out of the shares of the heat above. Our own correction for the longest sound waves, which phono3py's mesh samples poorly, gives 5% of the conductivity. In grains of 100 nm, whose walls scatter every phonon, it is 0.64 W/(m K), or 96% as much. That includes 0.22 W/(m K) of tunnelling, which was calculated again with the walls' scattering added to the modes' widths. Of the heat in those grains, tunnelling aside, half is carried below 94 cm⁻¹ and nine tenths below 295, and the lowest three branches carry 46%. With tunnelling, the conductivity within such a grain is 0.73 W/(m K) along a, 0.73 along b and 0.46 along c. Tunnelling isn't calculated again for the mean values without four-phonon scattering and with one isotope of each element, but is held at 0.22 W/(m K).", "By the fitted force constants, the lowest optical mode at Γ is 68 cm⁻¹, moving the atoms mostly perpendicular to c, with 98% of its kinetic energy on Br; and the lowest mode of the waves that double the cell, at the zone-boundary point q = (0, 0, 1), is 35 cm⁻¹, moving the atoms mostly perpendicular to c, with 56% of its kinetic energy on Br and 37% on Na (22% on Na1 and 15% on Na2). Under 40 cm⁻¹ the fit can be off by tens of cm⁻¹, and can hide a weak instability. A mode can be low because its atoms are heavy, so these shares needn't show which atom is held most loosely.", "At 600 K its phonons are strongly damped. Heat then also shifts their frequencies, which is left out, and can change the value by a third or more.", "A separate calculation of its harmonic spectrum, by frozen waves, found no imaginary mode at its own wavevectors."]}, "run_times": {"this_property": ["Drawing of randomly displaced supercells: 1 s on 4 vCPUs (AMD EPYC).", "r²SCAN single point, 100 runs: from 7 s (21 atoms, 2×2×2 k-mesh) to 21 s (35 atoms, 2×2×2 k-mesh) on 4 vCPUs, summing to 22 min.", "r²SCAN single point, 2 runs (35 atoms, 12 k-points): 8 s each on 16 vCPUs (AMD EPYC).", "r²SCAN DFPT permittivity and Born charges with their ground state (7 atoms, 100 k-points, further k-points of its own for the field's response): 23 s on 4 vCPUs (AMD EPYC).", "phono3py and FourPhonon, phonon Boltzmann transport with three-phonon scattering and randomly sampled four-phonon processes, after a fit of force constants to given forces (7 atoms, 1,690 three-phonon q-points): 4.2 min on 16 vCPUs (AMD EPYC).", "Together these used 2.7 vCPU-hours."]}}